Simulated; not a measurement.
{"formula": "Bi4Ti3O12", "space_group": "Pc", "property": "point defect", "of": {"defect": "Nb on Ti's site", "site": ["Ti", "2a", 0.8346, 0.252, 0.49]}, "method": {"name": "DD-RSH-CAM supercell at one k-point, with the atoms held where r²SCAN left them after a search in PBEsol, and corrected for its size", "program": "VASP 6.6.1, with our DFT code for the band gap and the permittivities, and pydefect 0.10.1 for the correction", "known_error": "Seventeen donors' levels were 0.19 eV from measured ones on average, but the six deeper than 0.1 eV were 0.4 off and the worst 1.7."}, "notes": ["Charges from +1 to −1 were calculated, in a supercell of 152 atoms whose images lie 10.9 Å apart. There, at one mean-value k-point, away from Γ, VASP relaxed twelve defect structures with PBEsol, and then, with r²SCAN, the best at each charge that the defect held. A relaxation stops, often at its first step in the second functional, once it is predicted to gain under 4 meV more in the first or 8 meV in the second, and that gain is counted. One that runs out of steps may have up to 50 meV left. The size correction (after Kumagai and Oba) uses a static permittivity of 51 to 102 by axis. Of three sites it is on the one that is lowest at a charge of +1, by 0.14 and 0.20 eV in PBEsol. Its other charges were started only there, and on another site its levels may differ.", "Only the nearest neighbours are listed, so longer bonds may be left out.", "The remaining notes are on the crystal's structure and ground state.", "With spin–orbit coupling a gap in r²SCAN is usually too narrow, so it needn't be nearer the real one than the gap without."], "caution": "Some of these results are doubtful; see the notes after them.", "values": {"host_band_gap_eV": 4.39, "stable_charges": null, "transition_levels": [{"charges": "+1/0", "above_valence_band_eV": null, "below_conduction_band_eV": null}]}, "structure": {"cell": {"a": 16.789, "b": 5.41, "c": 5.464, "beta": 99.33}, "sites": [["Bi", "2a", 0, 0.227, 0], ["Bi", "2a", 0.154, 0.2712, 0.5815], ["Bi", "2a", 0.4459, 0.2464, 0.7437], ["Bi", "2a", 0.7114, 0.25, 0.8803], ["Ti", "2a", 0.3225, 0.2508, 0.2317], ["Ti", "2a", 0.5814, 0.2524, 0.3573], ["Ti", "2a", 0.8346, 0.252, 0.49], ["O", "2a", 0.0782, 0.4896, 0.8176], ["O", "2a", 0.0784, 0.01, 0.3177], ["O", "2a", 0.2183, 0.3041, 0.1861], ["O", "2a", 0.3347, 0.0352, 0.5378], ["O", "2a", 0.3584, 0.4838, 1.0006], ["O", "2a", 0.4656, 0.1856, 0.348], ["O", "2a", 0.5661, 0.4633, 0.6677], ["O", "2a", 0.6004, 0.0267, 0.1244], ["O", "2a", 0.6983, 0.3229, 0.4671], ["O", "2a", 0.8001, 0.0282, 0.2177], ["O", "2a", 0.8276, 0.4515, 0.8026], ["O", "2a", 0.9397, 0.191, 0.5527]], "relaxed_in": "r²SCAN", "starting_structure": "a calculated one from the Materials Project"}, "ground_state": {"method": "r²SCAN", "program": "our DFT code", "energy_above_hull_meV_per_atom": 0, "magnetic_order": "none"}, "notes_on_the_results": {"notes": ["VASP then ran DD-RSH-CAM on two of the defect's structures and on the perfect cell, with the atoms held. Those are the states that were stable in r²SCAN or might become so, with any other spin that lay lowest in PBEsol but that neither of the two could hold, and the hybrid hasn't tested any other charge. The valence-band top is the perfect cell's highest level, moved by r²SCAN's step from its k-point to the true top, and the gap of 4.4 eV is DD-RSH-CAM's by our DFT code. These values leave out spin–orbit coupling, which narrows the ground state's gap by 0.13 eV. DD-RSH-CAM's share of exact exchange falls from 100% at short range to 16% at long range, which is the inverse of the crystal's electronic permittivity, and is half way between at 0.3 Å. Where a band edge is made of d levels whose shell isn't full, DD-RSH-CAM's gap can be far too wide: by 1 to 3 eV in the monoxides from MnO to NiO (Liu et al., 2020, J. Phys.: Condens. Matter 32, 015502). In our tests it is 0.7 eV too wide in TiO₂, whose shell is empty, and in LiCoO₂, whose cobalt has no moment, it is 6.5 eV where HSE06 gives 4.2.", "The study in r²SCAN has these doubts. An electron traps itself beside it by 0.24 eV, and in the perfect crystal by 0.25 eV, so the defect hardly binds it, and the energy and levels at a charge of 0 aren't counted. The hybrid ran only on its structures, so a level beside a charge of 0 isn't settled here either.", "As the Fermi level rises through the gap, the defect's charge seems to go from +1 to 0. (+1/0) isn't settled, and came out 3.78 eV above the valence-band top and 0.61 eV below the conduction-band bottom. No negative state was found to be stable in the gap (but no starting structure put a second electron into the first one's distortion).", "Counting from the valence-band top, the study from r²SCAN's energies, in HSE06's gap of 3.8 eV, has (+1/0) at 3.59 eV. That puts (+1/0) 0.24 eV below HSE06's conduction-band bottom. That study's energy at a charge of 0 isn't plain r²SCAN's, whose self-interaction tends to spread a carrier. The trapped electron's energy is taken from its orbital, as calculated in the same structure without that carrier. Not all of that study's levels are settled.", "At a charge of +1, it has 5 O at 1.85 to 2.11 Å, where Ti had 5 O at 1.77 to 2.10 Å. At a charge of 0, with one unpaired electron and 70% of the atoms' spin on one Nb, it has 5 O at 1.85 to 2.09 Å, where Ti had 5 O at 1.77 to 2.10 Å.", "At a charge of 0, DD-RSH-CAM leaves a force of 1.0 eV/Å, net of any in the perfect cell, on an atom, so that state might gain up to some tenths of an eV by relaxing.", "Where Nb has a partly filled d or f shell, its levels are less sure, since its structures and spins come from semilocal functionals, and a hybrid too can misplace such a shell. At a charge of −1 the extra electrons spread widely from each of the search's usual starting structures that settled in PBEsol, whose conduction band lies too low. So four distorted starting structures were relaxed again at a k-point where that band lies 0.23 eV higher. None gave a settled structure with those electrons localised in the gap. A DX centre isn't ruled out.", "The remaining notes are on the crystal's structure and ground state.", "The ground state's band edges weren't searched for again with spin–orbit coupling, so its gap with that may be too wide.", "Without spin–orbit coupling, a wide gap in r²SCAN of an oxide of Bi is typically within about 10% of the measured edge of absorption."]}, "run_times": {"this_property": ["Our DFT code, r²SCAN DFPT permittivity and Born charges with their ground state (38 atoms, 40 k-points, further k-points of its own for the field's response): 57 s on 16 vCPUs (AMD EPYC).", "Our DFT code, RPA@r²SCAN dielectric matrix at one q-point with its ground state (38 atoms, 2 k-points, 2,043 empty bands, 150 eV screening cutoff): 2.6 min on 16 vCPUs (AMD EPYC).", "Our DFT code, DD-RSH-CAM single point (38 atoms, 30 k-points): 5.0 min on 32 vCPUs (AMD EPYC).", "Our DFT code, DD-RSH-CAM's screened stand-in single point with band energies (38 atoms, 30 k-points, bands at 4 k-points): 7.5 min on 32 vCPUs (AMD EPYC).", "Our DFT code, r²SCAN single point (38 atoms, 24 k-points): 41 s on 4 vCPUs (AMD EPYC).", "Our DFT code, HSE06 single point with band energies (38 atoms, 30 k-points, bands at 4 k-points): 5.2 min on 32 vCPUs (AMD EPYC).", "Our DFT code, r²SCAN single point with band energies (38 atoms, 50 k-points, bands at 4 k-points): 23 s on 16 vCPUs (AMD EPYC).", "Our DFT code, r²SCAN DFPT Γ-point phonons, permittivity and Born charges with their ground state (38 atoms, 40 k-points, further k-points of its own for the field's response): 6.8 min on 16 vCPUs (AMD EPYC).", "Our DFT code, r²SCAN DFPT Γ-point phonons with their ground state (38 atoms, 120 k-points): 25 min on 16 vCPUs (AMD EPYC).", "pydefect, finite-size charge corrections, 21 runs: 2 to 8 s each on 4 vCPUs, summing to 83 s.", "Its runs, timed or not, include those on the perfect crystal, and the semilocal search for the defect's structures."]}}